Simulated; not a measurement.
{"material": "amorphous Hf₃₁Y₂₆Al₂₄La₁₉ oxide", "family": "amorphous high-κ oxides", "design": {"base": "Hf", "second": "La", "second_percent": 19, "third": "Al", "third_percent": 24, "fourth": "Y", "fourth_percent": 26, "nitrogen": 0}, "nominal_atomic_percent": {"Al": 9.04, "Hf": 11.68, "La": 7.16, "O": 62.34, "Y": 9.79}, "method": "One cell of this glass, which learned potentials quenched from the melt and DFT then relaxed. One cell's values scatter about the glass's. Springs kept the hot anions from pairing. So fast a quench leaves more disorder than a real glass has, and the composition may really crystallise or unmix. VASP then calculated the cells in r²SCAN+rVV10 at one k-point, without spin. A cell counts as relaxed if no force is over 0.15 eV/Å. A learned potential proposes how the ions follow a strain or a field, and directions in which it slides are pinned. That can leave one cell's modulus a fifth too high. The moduli are Voigt's averages, an upper bound. Neighbours are counted within 1.32 times the cation's usual distance to its three nearest anions, and their means are over the cations. The mean bond length averages each kind of bond's median. The formation energy is from the elements' crystals and molecules, whose runs had their own cutoff and k-meshes, with no correction. The electrons' responses are plain r²SCAN's. The spectrum is of independent electrons on a finer mesh, with the empty bands raised by HSE06's shift. Tauc's line is fitted where α is 30,000 to 200,000 per cm, and no gap is given where it ends well below the cells' lowest transitions. The index is at 633 nm, from ε∞ in a finite field, with that spectrum's dispersion.", "check_against_measurements": {"summary": "Against measurements on dense films and bulk glasses of oxides and oxynitrides, this method's mean error, and its root-mean-square error in a change, were: density 1% low and 5% (45 cases); Young's modulus 18% low and 21% (29 cases); index 1% high and 3% (34 cases); dielectric constant κ 3% low and 37% (76 cases); Tauc gap 13% low and 23% (31 cases, and 1 with no value). Over amorphous materials of all sorts, they were 1% high and 2% for 50 bond lengths, and 1% high and 13% for 53 coordination numbers. No formation energy or thermal conductivity was compared.", "properties": {"density": {"bar": "met", "least_change_taken_as_resolved": "12%"}, "Young's modulus": {"bar": "missed, with an error in a change of 21% (23% among films), against a bar of 11% and 64% for predicting no change", "least_change_taken_as_resolved": "26%"}, "refractive index": {"bar": "missed, with an error in a change of 4.1% among films, against a bar of 3.5% and 19% for predicting no change", "least_change_taken_as_resolved": "7%"}, "dielectric constant κ": {"bar": "missed, with an error in a change of 37% (45% among films), against a bar of 15% and 90% for predicting no change", "least_change_taken_as_resolved": "57%"}, "Tauc gap": {"bar": "missed, with an error in a change of 23%, against a bar of 9% and 39% for predicting no change", "least_change_taken_as_resolved": "26%"}, "mean bond length": {"bar": "missed, with an error in a change of 2.7% among films, against a bar of 2% and 22% for predicting no change", "least_change_taken_as_resolved": "4%"}, "mean coordination number": {"bar": "missed, with an error in a change of 13% (15% among films), against a bar of 10% and 69% for predicting no change", "least_change_taken_as_resolved": "17%"}}}, "atoms_in_the_cell": {"Al": 9, "Hf": 12, "La": 8, "O": 63, "Y": 9}, "density_g_per_cm3": 6.141, "youngs_modulus_gpa": 111.632, "mean_coordination": 5.711, "mean_bond_length_angstrom": 2.174, "formation_energy_ev_per_atom": -3.639, "static_dielectric_constant": 14.367, "refractive_index": 1.933, "tauc_gap_ev": 5.503, "bulk_modulus_gpa": 93.583, "shear_modulus_gpa": 42.896, "electronic_dielectric_constant": 3.639, "hse06_gap_between_levels_at_gamma_ev": 4.97, "failures": [], "structure_from_the_learned_potential": {"cubic_cell_side_angstrom": 11.286, "positions_angstrom": {"Al": [[1.605, 7.994, 2.73], [10.346, 5.886, 8.849], [10.767, 10.168, 2.541], [3.888, 6.139, 3.967], [6.502, 6.982, 5.881], [4.285, 3.397, 2.229], [3.061, 5.868, 9.068], [8.035, 8.175, 3.474], [2.607, 4.165, 11.262]], "Hf": [[6.802, 2.461, 0.295], [3.874, 0.08, 0.931], [9.836, 3.536, 11.187], [10.86, 7.939, 4.726], [1.108, 5.356, 6.1], [9.999, 5.268, 3.08], [3.957, 2.243, 9.273], [10.365, 9.17, 10.298], [9.165, 2.002, 3.247], [5.23, 7.729, 8.466], [6.149, 10.8, 3.018], [0.65, 0.363, 10.696]], "La": [[4.135, 7.528, 0.824], [3.737, 9.377, 5.187], [6.841, 4.623, 8.621], [6.534, 10.26, 10.492], [1.279, 2.299, 2.276], [8.069, 6.628, 0.114], [6.74, 1.266, 5.942], [10.721, 0.216, 5.876]], "O": [[3.517, 2.82, 0.712], [8.776, 2.293, 1.229], [7.027, 7.274, 7.653], [7.287, 5.317, 5.947], [7.726, 2.824, 7.423], [4.702, 5.669, 8.485], [4.374, 2.007, 7.385], [1.431, 4.404, 1.232], [3.315, 2.521, 3.432], [4.27, 5.14, 2.556], [7.777, 4.157, 11.041], [5.948, 7.549, 10.496], [10.656, 7.662, 8.72], [3.195, 7.838, 8.991], [9.6, 9.063, 3.396], [9.733, 3.083, 9.312], [7.535, 0.86, 3.574], [2.035, 1.144, 9.381], [4.452, 0.571, 10.222], [5.597, 10.74, 4.947], [10.561, 9.061, 6.328], [5.54, 3.166, 10.073], [6.917, 9.064, 2.434], [0.26, 6.794, 2.881], [1.916, 7.977, 1.048], [0.016, 5.013, 10.065], [5.903, 0.552, 1.226], [2.92, 5.191, 5.08], [10.677, 4.886, 7.394], [8.524, 10.99, 6.998], [4.086, 9.658, 11.278], [9.95, 5.174, 1.103], [9.267, 1.94, 5.295], [1.919, 0.343, 1.028], [3.174, 7.639, 3.411], [8.687, 5.889, 9.327], [4.159, 10.459, 2.7], [10.473, 5.893, 5.045], [1.5, 3.411, 6.44], [5.348, 9.746, 8.592], [10.644, 0.543, 3.202], [7.4, 1.06, 10.223], [6.014, 3.246, 2.015], [0.129, 2.219, 0.024], [8.45, 9.118, 9.643], [5.657, 3.123, 4.988], [1.752, 5.983, 7.865], [1.043, 9.73, 9.664], [2.933, 5.874, 10.874], [8.305, 6.526, 2.857], [0.809, 9.346, 3.55], [1.301, 7.442, 5.621], [10.156, 11.203, 9.894], [10.925, 1.414, 7.589], [4.908, 7.872, 6.419], [10.854, 3.427, 3.259], [10.093, 7.645, 0.23], [7.812, 8.093, 5.228], [10.901, 10.203, 0.812], [5.551, 6.556, 4.367], [2.462, 9.967, 7.006], [8.54, 3.966, 3.785], [2.63, 3.839, 9.484]], "Y": [[3.576, 3.091, 5.558], [8.924, 1.203, 8.645], [3.229, 10.286, 9.085], [9.032, 4.031, 6.075], [0.584, 6.309, 0.499], [8.583, 8.821, 7.394], [6.523, 4.689, 3.777], [0.589, 3.127, 8.522], [1.268, 8.265, 7.744]]}}, "structure_relaxed_by_dft": {"cubic_cell_side_angstrom": 11.277, "positions_angstrom": {"Al": [[1.597, 8.003, 2.723], [10.356, 5.881, 8.844], [10.749, 10.164, 2.541], [3.889, 6.14, 3.951], [6.498, 6.965, 5.874], [4.278, 3.38, 2.246], [3.062, 5.859, 9.07], [8.012, 8.164, 3.461], [2.62, 4.155, 11.258]], "Hf": [[6.803, 2.452, 0.309], [3.869, 0.115, 0.937], [9.817, 3.566, 11.144], [10.834, 7.921, 4.717], [1.12, 5.37, 6.103], [9.996, 5.26, 3.076], [3.957, 2.243, 9.255], [10.375, 9.162, 10.297], [9.144, 2.009, 3.23], [5.236, 7.706, 8.473], [6.144, 10.778, 3.008], [0.649, 0.366, 10.671]], "La": [[4.132, 7.533, 0.825], [3.746, 9.358, 5.176], [6.853, 4.606, 8.639], [6.536, 10.24, 10.529], [1.256, 2.302, 2.247], [8.079, 6.664, 0.131], [6.723, 1.274, 5.921], [10.614, 0.171, 5.855]], "O": [[3.512, 2.796, 0.723], [8.775, 2.301, 1.216], [7.025, 7.234, 7.65], [7.288, 5.308, 5.93], [7.698, 2.819, 7.417], [4.703, 5.65, 8.485], [4.403, 2.017, 7.369], [1.429, 4.39, 1.225], [3.283, 2.5, 3.428], [4.274, 5.133, 2.545], [7.759, 4.172, 11.05], [5.948, 7.528, 10.509], [10.686, 7.65, 8.756], [3.208, 7.827, 8.994], [9.578, 9.062, 3.388], [9.695, 3.109, 9.262], [7.532, 0.841, 3.54], [2.046, 1.153, 9.365], [4.458, 0.578, 10.216], [5.6, 10.713, 4.937], [10.531, 9.029, 6.342], [5.539, 3.15, 10.077], [6.9, 9.04, 2.396], [0.265, 6.79, 2.883], [1.899, 7.994, 1.038], [0.016, 4.991, 10.059], [5.903, 0.565, 1.228], [2.931, 5.206, 5.081], [10.679, 4.906, 7.379], [8.469, 10.964, 7.013], [4.097, 9.67, 0.01], [9.95, 5.176, 1.1], [9.195, 1.931, 5.283], [1.907, 0.345, 1.009], [3.167, 7.635, 3.396], [8.705, 5.894, 9.344], [4.146, 10.471, 2.701], [10.463, 5.888, 5.036], [1.529, 3.432, 6.461], [5.38, 9.721, 8.617], [10.634, 0.546, 3.213], [7.417, 1.053, 10.237], [6.004, 3.222, 2.024], [0.114, 2.229, 11.25], [8.442, 9.066, 9.69], [5.641, 3.134, 4.947], [1.758, 5.992, 7.871], [1.069, 9.725, 9.669], [2.939, 5.866, 10.875], [8.293, 6.516, 2.843], [0.79, 9.344, 3.548], [1.29, 7.444, 5.618], [10.164, 11.176, 9.831], [10.912, 1.423, 7.549], [4.913, 7.847, 6.424], [10.841, 3.42, 3.275], [10.114, 7.663, 0.276], [7.81, 8.079, 5.22], [10.858, 10.235, 0.807], [5.552, 6.571, 4.345], [2.483, 9.968, 6.993], [8.532, 3.958, 3.77], [2.643, 3.845, 9.478]], "Y": [[3.578, 3.095, 5.557], [8.905, 1.207, 8.636], [3.246, 10.275, 9.086], [9.031, 4.019, 6.071], [0.591, 6.305, 0.499], [8.553, 8.794, 7.426], [6.527, 4.699, 3.749], [0.592, 3.11, 8.511], [1.276, 8.275, 7.734]]}}, "run_times": ["melt and quench on the learned potential PET-MAD-S 1.6 (with VASP's single points, to correct its pressure), 6 runs (98 to 101 atoms): 7,845 to 11,096 s each on 4 vCPUs (AMD EPYC, Intel Xeon).", "r²SCAN+rVV10 relaxation in VASP, 6 runs (98 to 101 atoms): 435 to 1,656 s each on 16 vCPUs (AMD EPYC, Intel Xeon).", "r²SCAN response to a field in VASP, 4 runs (98 to 101 atoms): 2,580 to 3,026 s each on 16 vCPUs (AMD EPYC).", "r²SCAN+rVV10 force constants in VASP, 4 runs (98 to 101 atoms): 740 to 1,768 s each on 16 vCPUs (AMD EPYC, Intel Xeon).", "r²SCAN+rVV10 elastic constants in VASP, 6 runs (98 to 101 atoms): 990 to 2,088 s each on 16 vCPUs (AMD EPYC, Intel Xeon).", "HSE06 levels in VASP, 4 runs (98 to 101 atoms): 314 to 456 s each on 16 vCPUs (AMD EPYC, Intel Xeon).", "r²SCAN optical spectrum in VASP, 4 runs (98 to 101 atoms): 1,057 to 1,265 s each on 16 vCPUs (AMD EPYC, Intel Xeon)."]}